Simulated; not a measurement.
{"formula": "Bi4Ta2O11", "space_group": "P-1", "property": "point defect", "of": {"defect": "Cl on O's site", "site": ["O", "2i", 0.0947, 0.6131, 0.118]}, "method": {"name": "HSE06 supercell at one k-point, with the atoms held where r²SCAN left them after a search in PBEsol, and corrected for its size", "program": "VASP 6.6.1, with our DFT code for the band gap and the permittivities, and pydefect 0.10.1 for the correction", "known_error": "Twenty donors' levels were 0.13 eV from measured ones on average, but the eight deeper than 0.1 eV were 0.3 off and the worst 1.2."}, "notes": ["Only the nearest neighbours are listed, so longer bonds may be left out.", "In such a compound of Bi and Ta, HSE06's gap may be too wide as well as too narrow, and the levels' depths err with it.", "The remaining notes are on the crystal's structure and ground state.", "With spin–orbit coupling a gap in r²SCAN is usually too narrow, so it needn't be nearer the real one than the gap without."], "caution": "The crystal's structure or ground state is in some doubt; see the notes after the results.", "structure": {"cell": {"a": 6.613, "b": 7.668, "c": 9.942, "alpha": 79.01, "beta": 89.57, "gamma": 89.87}, "sites": [["Bi", "2i", 0.0679, 0.0488, 0.3169], ["Bi", "2i", 0.1096, 0.5459, 0.3317], ["Bi", "2i", 0.2491, 0.8732, 0.023], ["Bi", "2i", 0.2644, 0.3749, 0.0196], ["Ta", "2i", 0.4105, 0.2024, 0.6906], ["Ta", "2i", 0.4155, 0.703, 0.6865], ["O", "2i", 0.0408, 0.0875, 0.1049], ["O", "2i", 0.0947, 0.6131, 0.118], ["O", "2i", 0.1316, 0.2576, 0.651], ["O", "2i", 0.1315, 0.6565, 0.673], ["O", "2i", 0.2832, 0.2691, 0.2623], ["O", "2i", 0.2862, 0.8542, 0.2629], ["O", "2i", 0.3428, 0.9464, 0.713], ["O", "2i", 0.3884, 0.1754, 0.8947], ["O", "2i", 0.4123, 0.6335, 0.9014], ["O", "2i", 0.4821, 0.4537, 0.685], ["O", "2i", 0.4941, 0.7823, 0.4998]], "relaxed_in": "r²SCAN", "starting_structure": "a calculated one from the Materials Project"}, "values": {"host_band_gap_eV": 4.06, "stable_charges": [1, -1], "transition_levels": [{"charges": "+1/-1", "above_valence_band_eV": 3.06, "below_conduction_band_eV": 1.0}]}, "ground_state": {"method": "r²SCAN", "program": "our DFT code", "energy_above_hull_meV_per_atom": 0, "magnetic_order": "none"}, "notes_on_the_results": {"notes": ["Charges from +1 to −1 were calculated, in a supercell of 68 atoms whose images lie 10.1 Å apart. There, at one mean-value k-point, away from Γ, VASP relaxed eleven defect structures with PBEsol, and then, with r²SCAN, the best at each charge that the defect held. A relaxation stops, often at its first step in the second functional, once it is predicted to gain under 4 meV more in the first or 8 meV in the second, and that gain is counted. One that runs out of steps may have up to 50 meV left. The size correction (after Kumagai and Oba) uses a static permittivity of 33 to 89 by axis. Of three sites it is on the one that is lowest at a charge of +1, by 0.25 and 1.02 eV in PBEsol. Its other charges were started only there, and on another site its levels may differ. Of the eleven sites that O has, only three were calculated.", "VASP then ran HSE06 on four of the defect's structures and on the perfect cell, with the atoms held. Those are the states that were stable in r²SCAN or might become so, and the hybrid hasn't tested any other charge. The valence-band top is the perfect cell's highest level, moved by r²SCAN's step from its k-point to the true top, and the gap of 4.1 eV is HSE06's by our DFT code. These values leave out spin–orbit coupling, which narrows the ground state's gap by 0.38 eV.", "As the Fermi level rises through the gap, the defect's charge goes from +1 to −1. (+1/−1) lies 3.06 eV above the valence-band top and 1.00 eV below the conduction-band bottom. It takes more than one electron at once (negative U), and there the charge 0 lies 0.26 eV higher.", "Counting from the valence-band top, the study from r²SCAN's energies, in the same gap, has (+1/−1) at 3.06 eV.", "At a charge of +1, it has 4 Bi at 2.68 to 2.90 Å and 6 O at 2.96 to 3.20 Å, where O had 4 Bi at 2.09 to 2.74 Å and 5 O at 2.85 to 3.05 Å, and lies 0.4 Å off the site, and one Bi atom has moved 0.9 Å away from the defect's site. At a charge of −1, it has 4 Bi at 2.74 to 2.83 Å and 6 O at 2.94 to 3.29 Å, where O had 4 Bi at 2.09 to 2.74 Å and 5 O at 2.85 to 3.05 Å, and lies 0.4 Å off the site, and one Bi atom has moved 1.0 Å away from the defect's site.", "The remaining notes are on the crystal's structure and ground state.", "The ground state's band edges weren't searched for again with spin–orbit coupling, so its gap with that may be too wide.", "Without spin–orbit coupling, a wide gap in r²SCAN of an oxide of Bi is typically within about 10% of the measured edge of absorption."]}, "run_times": {"this_property": ["Our DFT code, r²SCAN single point (34 atoms, 18 k-points): 9 s on 16 vCPUs (AMD EPYC).", "Our DFT code, HSE06 single point with band energies (34 atoms, 18 k-points, bands at 2 k-points): 4.4 min on 16 vCPUs (AMD EPYC).", "Our DFT code, r²SCAN single point with band energies (34 atoms, 48 k-points, bands at 4 k-points): 16 s on 16 vCPUs (AMD EPYC).", "Our DFT code, r²SCAN DFPT Γ-point phonons, permittivity and Born charges with their ground state (34 atoms, 18 k-points, further k-points of its own for the field's response): 2.5 min on 16 vCPUs (AMD EPYC).", "pydefect, finite-size charge corrections, 18 runs: 2 to 3 s each on 4 vCPUs (AMD EPYC), summing to 40 s.", "Its runs, timed or not, include those on the perfect crystal, and the semilocal search for the defect's structures."]}}